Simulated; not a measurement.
{"formula": "C7H11ClN2O2S", "space_group": "P-1", "property": "electric field gradients and quadrupole couplings", "method": {"name": "r²SCAN+rVV10", "program": "dft", "known_error": "In our tests on 74 crystals, 83 quadrupole couplings of various elements lay typically 10% from the measured ones, and within 25% four times in five, though small ones can be far off."}, "notes": ["The gradients are for atoms at rest. Vzz is the tensor's principal value of largest size. A coupling is the size of eQVzz/h, for the isotope's tabulated quadrupole moment Q (Stone, IAEA, INDC(NDS)-0833, 2021). A site's number counts its element's sites in the structure's order.", "Our tests had no ²H, and no ¹⁴N in a molecule. Where water or a CH₃, NH₃ or NH₄ group turns, a measured coupling is an average, and can be far smaller.", "The remaining notes are on the crystal's structure and ground state.", "In a crystal of molecules, the gap in r²SCAN+rVV10 was typically 35 to 45% narrower than by G₀W₀ in our tests."], "caution": "Some of these results are doubtful; see the notes after them.", "structure": {"cell": {"a": 6.583, "b": 8.412, "c": 8.685, "alpha": 80.32, "beta": 86.1, "gamma": 83.79}, "sites": [["C", "2i", 0.067, 0.2976, 0.4458], ["C", "2i", 0.0952, 0.8655, 0.3459], ["C", "2i", 0.1947, 0.4972, 0.1881], ["C", "2i", 0.213, 0.8187, 0.6005], ["C", "2i", 0.2385, 0.0273, 0.1258], ["C", "2i", 0.2397, 0.8914, 0.4442], ["C", "2i", 0.3231, 0.7558, 0.8577], ["H", "2i", 0.0348, 0.547, 0.1848], ["H", "2i", 0.1668, 0.2497, 0.6758], ["H", "2i", 0.1757, 0.7921, 0.913], ["H", "2i", 0.2, 0.0661, 0.0048], ["H", "2i", 0.224, 0.4036, 0.1144], ["H", "2i", 0.2297, 0.1324, 0.1851], ["H", "2i", 0.2981, 0.5907, 0.1509], ["H", "2i", 0.3361, 0.6263, 0.853], ["H", "2i", 0.3673, 0.9607, 0.4037], ["H", "2i", 0.389, 0.9586, 0.1344], ["H", "2i", 0.4474, 0.7864, 0.9197], ["O", "2i", 0.0843, 0.9233, 0.1957], ["O", "2i", 0.3427, 0.8457, 0.7006], ["N", "2i", 0.0581, 0.2271, 0.5978], ["N", "2i", 0.0634, 0.7261, 0.6544], ["S", "2i", 0.2612, 0.4219, 0.3872], ["Cl", "2i", 0.362, 0.3088, 0.8024]], "relaxed_in": "r²SCAN+rVV10", "starting_structure": "a measured one from the Crystallography Open Database"}, "values": {"sites": {"C1": {"Vzz_1e21_V_per_m2": 2.21, "asymmetry": 0.86}, "C2": {"Vzz_1e21_V_per_m2": -2.7, "asymmetry": 0.34}, "C3": {"Vzz_1e21_V_per_m2": 3.44, "asymmetry": 0.08}, "C4": {"Vzz_1e21_V_per_m2": -2.96, "asymmetry": 0.75}, "C5": {"Vzz_1e21_V_per_m2": 5.71, "asymmetry": 0.11}, "C6": {"Vzz_1e21_V_per_m2": -0.62, "asymmetry": 0.45}, "C7": {"Vzz_1e21_V_per_m2": 5.46, "asymmetry": 0.1}, "H1": {"Vzz_1e21_V_per_m2": 2.67, "asymmetry": 0.05, "isotope": "2H", "quadrupole_coupling_size_MHz": 0.185, "highest_NQR_line_MHz": 0.141}, "H2": {"Vzz_1e21_V_per_m2": 1.81, "asymmetry": 0.25, "isotope": "2H", "quadrupole_coupling_size_MHz": 0.125, "highest_NQR_line_MHz": 0.102}, "H3": {"Vzz_1e21_V_per_m2": 2.75, "asymmetry": 0.1, "isotope": "2H", "quadrupole_coupling_size_MHz": 0.19, "highest_NQR_line_MHz": 0.148}, "H4": {"Vzz_1e21_V_per_m2": 2.72, "asymmetry": 0.08, "isotope": "2H", "quadrupole_coupling_size_MHz": 0.188, "highest_NQR_line_MHz": 0.145}, "H5": {"Vzz_1e21_V_per_m2": 2.76, "asymmetry": 0.05, "isotope": "2H", "quadrupole_coupling_size_MHz": 0.191, "highest_NQR_line_MHz": 0.146}, "H6": {"Vzz_1e21_V_per_m2": 2.72, "asymmetry": 0.11, "isotope": "2H", "quadrupole_coupling_size_MHz": 0.188, "highest_NQR_line_MHz": 0.146}, "H7": {"Vzz_1e21_V_per_m2": 2.7, "asymmetry": 0.05, "isotope": "2H", "quadrupole_coupling_size_MHz": 0.186, "highest_NQR_line_MHz": 0.142}, "H8": {"Vzz_1e21_V_per_m2": 2.59, "asymmetry": 0.11, "isotope": "2H", "quadrupole_coupling_size_MHz": 0.179, "highest_NQR_line_MHz": 0.139}, "H9": {"Vzz_1e21_V_per_m2": 2.89, "asymmetry": 0.11, "isotope": "2H", "quadrupole_coupling_size_MHz": 0.2, "highest_NQR_line_MHz": 0.155}, "H10": {"Vzz_1e21_V_per_m2": 2.55, "asymmetry": 0.09, "isotope": "2H", "quadrupole_coupling_size_MHz": 0.176, "highest_NQR_line_MHz": 0.136}, "H11": {"Vzz_1e21_V_per_m2": 2.75, "asymmetry": 0.09, "isotope": "2H", "quadrupole_coupling_size_MHz": 0.19, "highest_NQR_line_MHz": 0.147}, "O1": {"Vzz_1e21_V_per_m2": 16.3, "asymmetry": 0.52, "isotope": "17O", "quadrupole_coupling_size_MHz": 10.1, "highest_NQR_line_MHz": 2.88}, "O2": {"Vzz_1e21_V_per_m2": 16.0, "asymmetry": 0.46, "isotope": "17O", "quadrupole_coupling_size_MHz": 9.89, "highest_NQR_line_MHz": 2.86}, "N1": {"Vzz_1e21_V_per_m2": 4.48, "asymmetry": 0.97, "isotope": "14N", "quadrupole_coupling_size_MHz": 2.21, "highest_NQR_line_MHz": 2.2}, "N2": {"Vzz_1e21_V_per_m2": -8.14, "asymmetry": 0.35, "isotope": "14N", "quadrupole_coupling_size_MHz": 4.02, "highest_NQR_line_MHz": 3.37}, "S": {"Vzz_1e21_V_per_m2": 20.3, "asymmetry": 0.99, "isotope": "33S", "quadrupole_coupling_size_MHz": 34.1, "highest_NQR_line_MHz": 19.6}, "Cl": {"Vzz_1e21_V_per_m2": 3.76, "asymmetry": 0.11, "Vzz_axis": "towards a neighbouring H", "isotope": "35Cl", "quadrupole_coupling_size_MHz": 7.42, "highest_NQR_line_MHz": 3.72}}}, "ground_state": {"method": "r²SCAN+rVV10", "program": "dft", "energy_above_hull_meV_per_atom": 233, "magnetic_order": "none"}, "notes_on_the_results": {"notes": ["By Löwdin's projections, Cl's p orbital along the axis of Vzz holds 1.82 electrons, and the two across it 1.94 each on average. These counts move charge from anions to cations, so they compare only between sites with like neighbours, and to about 0.03 electron. In our tests an imbalance of under 0.2 electron followed the gradient poorly.", "Where the asymmetry is near 1, Vzz's sign and axis say little."]}, "run_times": {"this_property": ["r²SCAN+rVV10 single point with electric field gradients (48 atoms, 90 k-points): 22 s on 16 vCPUs (Intel Xeon).", "r²SCAN+rVV10 single point (48 atoms, 90 k-points): 34 s on 16 vCPUs (AMD EPYC).", "Together these used 15 vCPU-minutes."]}}